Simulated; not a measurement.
{"formula": "Ta3N5", "space_group": "Cmcm", "property": "point defect", "of": {"defect": "Sn on Ta's site", "site": ["Ta", "8f", 0, 0.1334, 0.56]}, "method": {"name": "DD-RSH-CAM supercell at one k-point, with the atoms relaxed from where r²SCAN left them after a search in PBEsol, and corrected for its size, with r²SCAN's changes of energy in a larger supercell of 160 atoms", "program": "VASP 6.6.1, with our DFT code for the band gap and the permittivities, and pydefect 0.10.1 for the correction", "known_error": "Four deep acceptors' levels were 0.4 to 1.2 eV deeper than measured; those tests had no larger supercell and no relaxation in the hybrid. This method failed a later check on impurities of many sorts, though it would have passed without the cases in Ge. It missed 6 of 24 measured levels, and we allowed at most a fifth. With each missed one put at a band edge, it was off by 19% of the gap on average, and a guess of mid-gap by 28%. That leaves out 82 more, which it hadn't settled or hadn't been run for. Of the 17 in hosts other than Ge it missed 3, and was off by 14%, against that guess's 25%."}, "notes": ["This Sn has no valence electron left to give once the defect's charge is −1, so at +3 the further holes are on the host's atoms. Only the nearest neighbours are listed, so longer bonds may be left out. An element's sites are numbered in the order in which the structure lists them.", "The remaining notes are on the crystal's structure and ground state.", "The gap in r²SCAN is typically 20 to 30% too narrow, by our tests."], "caution": "Some of these results are doubtful; see the notes after them.", "structure": {"cell": {"a": 3.873, "b": 10.26, "c": 10.296}, "sites": [["Ta", "4c", 0, 0.1968, 0.25], ["Ta", "8f", 0, 0.1334, 0.56], ["N", "4c", 0, 0.7631, 0.25], ["N", "8f", 0, 0.047, 0.1188], ["N", "8f", 0, 0.3079, 0.0741]], "relaxed_in": "r²SCAN", "starting_structure": "a measured one from the Crystallography Open Database"}, "values": {"host_band_gap_eV": 2.35, "stable_charges": [3, 2, -1], "transition_levels": [{"charges": "+3/+2", "above_valence_band_eV": 0.51, "below_conduction_band_eV": 1.84}, {"charges": "+2/-1", "above_valence_band_eV": 0.64, "below_conduction_band_eV": 1.71}]}, "ground_state": {"method": "r²SCAN", "program": "our DFT code", "energy_above_hull_meV_per_atom": 0, "magnetic_order": "none"}, "notes_on_the_results": {"notes": ["Charges from +3 to −1 were calculated, in a supercell of 80 atoms whose images lie 10.3 Å apart. There, at one mean-value k-point, away from Γ, VASP relaxed 53 defect structures with PBEsol, and then, with r²SCAN, the best at each charge that the defect held. A relaxation stops, often at its first step in the second functional, once it is predicted to gain under 4 meV more in the first or 8 meV in the second, and that gain is counted. One that runs out of steps may have up to 50 meV left. The size correction (after Kumagai and Oba) uses a static permittivity of 33 to 56 by axis. Each of two sites of Ta had its own search through the charges. The numbers here are for the site Ta2, on which the defect costs least in r²SCAN, to within 0.05 eV, at a charge of +3.", "VASP then relaxed the perfect cell and six of the defect's structures in DD-RSH-CAM, on the same lattice. The perfect cell's atoms moved by up to 0.01 Å, which gained 0.04 eV, and the defect's structures were given the same moves beforehand. The valence-band top is the perfect cell's highest level, moved by r²SCAN's step from its k-point to the true top. The gap of 2.35 eV is DD-RSH-CAM's by our DFT code on r²SCAN's structure, plus the 0.01 eV by which relaxing widened it at the cell's k-point. These values leave out spin–orbit coupling, which hardly changes the ground state's gap. DD-RSH-CAM's share of exact exchange falls from 100% at short range to 11% at long range, which is the inverse of the crystal's electronic permittivity, and is half way between at 0.3 Å. Where a band edge is made of d levels whose shell isn't full, DD-RSH-CAM's gap can be far too wide: by 1 to 3 eV in the monoxides from MnO to NiO (Liu et al., 2020, J. Phys.: Condens. Matter 32, 015502). In our tests it is 0.7 eV too wide in TiO₂, whose shell is empty, and in LiCoO₂, whose cobalt has no moment, it is 6.5 eV where HSE06 gives 4.2.", "With r²SCAN, VASP also relaxed the states that are stable or nearly so in a larger supercell, of 160 atoms whose images lie 12.9 Å apart, and corrected them likewise. That changed their energies by +0.10 eV at +3, −0.03 eV at +2, −0.05 eV at +1, +0.04 eV at 0 and +0.01 eV at −1. DD-RSH-CAM wasn't run in that cell, and its energies at those charges are given the same changes.", "As the Fermi level rises through the gap, the defect's charge goes from +3 to +2, then −1. (+3/+2) lies 0.51 eV above the valence-band top and 1.84 eV below the conduction-band bottom. (+2/−1) lies 0.64 eV above the valence-band top and 1.71 eV below the conduction-band bottom. It takes more than one electron at once (negative U), and there the charge +1 lies 0.95 eV higher and 0 lies 0.31 eV higher.", "Counting from the valence-band top, the study from r²SCAN's energies, in HSE06's gap of 2.2 eV, has (+3/−1) at 0.43 eV. That puts (+3/−1) 1.80 eV below HSE06's conduction-band bottom.", "At a charge of −1, it has 6 N at 2.03 to 2.36 Å, where Ta had 6 N at 1.94 to 2.26 Å. At a charge of +2, with one unpaired electron and 82% of the atoms' spin on two N, it has 5 N at 1.96 to 2.10 Å, where Ta had 6 N at 1.94 to 2.26 Å (of which 1 N is now 2.74 Å away), and lies 0.5 Å off the site, and one N atom has moved 1.4 Å off its site, and two N have formed a bond of 1.33 Å. At a charge of +3, it has 5 N at 2.01 to 2.22 Å, where Ta had 6 N at 1.94 to 2.26 Å (of which 1 N is now 2.53 Å away), and one N atom has moved 1.6 Å off its site, and two N have formed a bond of 1.20 Å.", "The defect's own relaxation in DD-RSH-CAM gained 0.13 eV at +3, 0.03 eV at +2, 0.04 eV at +1, 0.21 eV at 0 and 0.01 eV at −1.", "The following capture's numbers are only for information, and aren't settled, since one of its two states isn't counted as stable. At a charge of 0 the defect can capture an electron from the conduction-band bottom, which frees 2.03 eV. The atoms then move, by 2.5 amu^½ Å in mass-weighted distance, and give 0.84 eV to phonons, so the emission peaks at 1.18 eV. Of that relaxation, 0.17 eV is the correction for the cell's size, mostly for the ions' polarisation beyond it. The motion and its forces are only those within the cell. By the forces that set off that motion, the phonons' mean energy is 55 meV, and so the Huang–Rhys factor is 15. That makes the band 0.51 eV wide at half its height in the cold, and 0.57 eV at 300 K. The two states' parabolas cross 0.42 eV up, which is the classical barrier to capture without light. Any error in DD-RSH-CAM's gap passes into these energies. This capture is at the level (0/−1), 0.33 eV above the valence-band top and 2.03 eV below the conduction-band bottom. That isn't among the levels above, since the state at a charge of 0 misses being stable by 0.31 eV where it comes nearest. In that state, with one unpaired electron and 49% of the atoms' spin on one N, it has 6 N at 2.01 to 2.38 Å, where Ta had 6 N at 1.94 to 2.26 Å.", "The levels on the other site are only for information, and are from r²SCAN's energies in the first supercell, counted from HSE06's valence-band top. On Ta1 it costs 0.16 eV less in mid-gap, and has (0/−1) shallow, under 0.01 eV from the valence-band top by a hydrogen-like model.", "In r²SCAN another spin lay about as low at a charge of +3. The hybrid wasn't run with that spin, so such a charge may be more stable than it seems here.", "The functionals r²SCAN, HSE06 and DD-RSH-CAM agree that this defect can turn positive (a donor level) or negative (an acceptor level), but not on its charges: in r²SCAN it is stable at a charge of +3 and −1; in HSE06 and DD-RSH-CAM at +3, +2 and −1. A level counts here however deep it is, and needn't dope the crystal. Of the levels that can be compared, (+2/−1) differs most: HSE06 and DD-RSH-CAM put it 23% and 27% of the way up their gaps, and differ by 4% of the gap. These results aren't independent: each hybrid starts from r²SCAN's structures and spins and tries no other charge, and r²SCAN takes HSE06's band edges.", "Across a series of dopants on Ta's site in this crystal, r²SCAN and HSE06 agree on the trend of the levels that both give as values. Among 7 dopants, 10 pairs of those levels have the same charges and lie at least 5% of the gap apart in some functional, and both put 10 of these pairs in the same order. That leaves out any level that one of them doesn't settle, on which they may agree less. On whether a dopant can turn positive, negative, both or neither anywhere in the gap, they agree for 10 of the 10 whose stable charges both give. DD-RSH-CAM has too few of those levels to be compared."]}, "run_times": {"this_property": ["Our DFT code, r²SCAN DFPT permittivity and Born charges with their ground state (16 atoms, 80 k-points, further k-points of its own for the field's response): 34 s on 16 vCPUs (Intel Xeon).", "Our DFT code, RPA@r²SCAN dielectric matrix at one q-point with its ground state (16 atoms, 3 k-points, 853 empty bands, 150 eV screening cutoff): 14 s on 16 vCPUs (AMD EPYC).", "Our DFT code, DD-RSH-CAM single point (16 atoms, 81 k-points): 90 s on 16 vCPUs (Intel Xeon).", "Our DFT code, DD-RSH-CAM's screened stand-in single point with band energies (16 atoms, 81 k-points, bands at 10 k-points): 2.2 min on 16 vCPUs (AMD EPYC).", "Our DFT code, r²SCAN single point (16 atoms, 48 k-points): 7 s on 4 vCPUs (AMD EPYC).", "Our DFT code, HSE06 single point with band energies (16 atoms, 81 k-points, bands at 10 k-points): 2.4 min on 16 vCPUs (AMD EPYC).", "Our DFT code, r²SCAN single point with band energies (16 atoms, 96 k-points, bands at 4 k-points): 10 s on 4 vCPUs (AMD EPYC).", "Our DFT code, r²SCAN DFPT Γ-point phonons, permittivity and Born charges with their ground state (16 atoms, 80 k-points, further k-points of its own for the field's response): 58 s on 16 vCPUs (Intel Xeon).", "pydefect, finite-size charge corrections, 69 runs: 1 to 4 s each on 4 vCPUs, summing to 2.9 min.", "Its runs, timed or not, include those on the perfect crystal, and the semilocal search for the defect's structures."]}}